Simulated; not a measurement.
{"series": "Capture at the levels of V_B in cubic BN", "what_changes": "the charge", "about": "These values are gathered from the members' own records, and the series may have further members that aren't given here. A pair of members is compared in the methods that have both. The methods disagree on it if two put it in opposite orders, each by more than any stated margin, and it's otherwise too close to tell if one is within that margin. Signs are counted likewise. A percentage is null where the mean size is within the margin. Agreement between methods doesn't show that they're right.", "quantities": [{"quantity": "the level above the valence band, in eV", "methods_and_checks": ["DFT, in supercells of 120 to 224 sites, with the screened hybrid HSE06, r²SCAN with 1/ε∞ of exact exchange (DD-r²SCAN), the middle-range hybrid HISS and plain r²SCAN. Each has its own band edges and its own curves, along the line between the two charges' minima. A small v is a vacancy. HSE06's levels passed their lab check, missing 55 measured ones, mostly in Si, Ge and GaN, by 0.13 eV on average (10% of the gap), while HISS's and r²SCAN's failed it. HSE06's differences within a host missed by 0.14 eV, nearly their own mean size, its only three in oxides were about 0.4 eV too shallow, and no gate oxide or silicon nitride was checked."], "members": [{"member": "(+2/+1)", "HSE06": 0.24, "DD-r²SCAN": 0.52, "HISS": 0.27, "r²SCAN": 0.09}, {"member": "(+1/0)", "HSE06": 1.91, "DD-r²SCAN": 2.14, "HISS": 2.06, "r²SCAN": 1.57}, {"member": "(0/-1)", "HSE06": 5.45, "DD-r²SCAN": 5.88, "HISS": 5.91, "r²SCAN": 4.89}], "agreement": {"margin": 0.03, "all methods": {"on_each_member's_sign": {"agree": 3, "disagree": 0}, "on_each_pair's_order": {"agree": 3, "disagree": 0}}, "DD-r²SCAN against HSE06": {"on_each_member's_sign": {"agree": 3, "disagree": 0}, "on_each_pair's_order": {"agree": 3, "disagree": 0}, "mean_difference": 0.313, "mean_absolute_difference_as_percent_of_the_mean_size": 12.4, "mean_absolute_difference_in_changes_between_members_as_percent_of_their_mean_size": 3.8}, "HISS against HSE06": {"on_each_member's_sign": {"agree": 3, "disagree": 0}, "on_each_pair's_order": {"agree": 3, "disagree": 0}, "mean_difference": 0.213, "mean_absolute_difference_as_percent_of_the_mean_size": 8.4, "mean_absolute_difference_in_changes_between_members_as_percent_of_their_mean_size": 8.3}, "r²SCAN against HSE06": {"on_each_member's_sign": {"agree": 3, "disagree": 0}, "on_each_pair's_order": {"agree": 3, "disagree": 0}, "mean_difference": -0.35, "mean_absolute_difference_as_percent_of_the_mean_size": 13.8, "mean_absolute_difference_in_changes_between_members_as_percent_of_their_mean_size": 7.9}}}, {"quantity": "the mean of the two charges' relaxation energies, in eV", "methods_and_checks": ["DFT, in supercells of 120 to 224 sites, with the screened hybrid HSE06, r²SCAN with 1/ε∞ of exact exchange (DD-r²SCAN), the middle-range hybrid HISS and plain r²SCAN. Each has its own band edges and its own curves, along the line between the two charges' minima. A small v is a vacancy. These missed their lab check: 20 in HSE06, mostly in GaN, were too large by 0.17 eV on average (53% of their mean), as an offset and not a factor, though changes within a host were good to 28%."], "members": [{"member": "(+2/+1)", "HSE06": 0.54, "DD-r²SCAN": 0.57, "HISS": 0.59, "r²SCAN": 0.5}, {"member": "(+1/0)", "HSE06": 0.52, "DD-r²SCAN": 0.55, "HISS": 0.57, "r²SCAN": 0.49}, {"member": "(0/-1)", "HSE06": 0.47, "DD-r²SCAN": 0.54, "HISS": 0.57, "r²SCAN": 0.41}], "agreement": {"margin": 0.03, "all methods": {"on_each_member's_sign": {"agree": 3, "disagree": 0}, "on_each_pair's_order": {"agree": 0, "disagree": 0, "too_close_to_tell": 3}}, "DD-r²SCAN against HSE06": {"on_each_member's_sign": {"agree": 3, "disagree": 0}, "on_each_pair's_order": {"agree": 0, "disagree": 0, "too_close_to_tell": 3}, "mean_difference": 0.0433, "mean_absolute_difference_as_percent_of_the_mean_size": 8.5, "mean_absolute_difference_in_changes_between_members_as_percent_of_their_mean_size": 57.1}, "HISS against HSE06": {"on_each_member's_sign": {"agree": 3, "disagree": 0}, "on_each_pair's_order": {"agree": 0, "disagree": 0, "too_close_to_tell": 3}, "mean_difference": 0.0667, "mean_absolute_difference_as_percent_of_the_mean_size": 13.1, "mean_absolute_difference_in_changes_between_members_as_percent_of_their_mean_size": 71.4}, "r²SCAN against HSE06": {"on_each_member's_sign": {"agree": 3, "disagree": 0}, "on_each_pair's_order": {"agree": 2, "disagree": 0}, "mean_difference": -0.0433, "mean_absolute_difference_as_percent_of_the_mean_size": 8.5, "mean_absolute_difference_in_changes_between_members_as_percent_of_their_mean_size": 42.9}}}, {"quantity": "the classical barrier to capturing a hole, in eV, where the level is in the gap and the curves give one under 2.5", "methods_and_checks": ["DFT, in supercells of 120 to 224 sites, with the screened hybrid HSE06, r²SCAN with 1/ε∞ of exact exchange (DD-r²SCAN), the middle-range hybrid HISS and plain r²SCAN. Each has its own band edges and its own curves, along the line between the two charges' minima. A small v is a vacancy. These missed their lab check: half of 16 in HSE06 were 0.12 to 2.3 eV where the measured activation energy is under 0.09, so a high one doesn't show that the real capture is slow."], "members": [{"member": "(+2/+1)", "HSE06": 0.04, "DD-r²SCAN": 0.0, "HISS": 0.04, "r²SCAN": 0.08}, {"member": "(+1/0)", "note": "HSE06's rests on an extended curve."}, {"member": "(0/-1)", "note": "HSE06's is over 2.5."}]}]}